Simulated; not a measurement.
{"formula": "Y5Ge3C", "space_group": "P6_3/mcm", "property": "plasma frequency and Fermi velocity", "method": {"name": "r²SCAN", "program": "The DFT code and BoltzTraP2 26.3.1", "known_error": "In our tests on 28 metals, its plasma frequencies missed the measured ones by 13% in the median and were mostly too high, most of all in the magnets Fe and FeSn, at 1.7 and 2.6 times the measured."}, "notes": ["BoltzTraP2 interpolated the bands from 2016 irreducible k-points. The sums over the Fermi surface are at 300 K, without spin–orbit coupling. The plasma frequency is Drude's, unscreened. All electrons are taken to have one mean free path λ, which isn't calculated. Correlations that make electrons heavier are left out."], "values": {"plasma_frequency_eV": 1.89, "rms_fermi_velocity_1e5_m_per_s": 2.09, "resistivity_times_mean_free_path_1e-16_ohm_m2": 31.5, "lowest_plasma_frequency_eV": 1.11, "highest_plasma_frequency_eV": 2.88, "resistivity_times_mean_free_path_along_best_axis_1e-16_ohm_m2": 14.7, "resistivity_times_mean_free_path_along_worst_axis_1e-16_ohm_m2": 72.9}, "structure": {"cell": {"a": 8.479, "c": 6.523}, "sites": [["Y", "4d", "1/3", "2/3", 0], ["Y", "6g", 0.2205, 0, 0.25], ["Ge", "6g", 0.5892, 0, 0.25], ["C", "2b", 0, 0, 0]], "relaxed_in": "r²SCAN", "starting_structure": "a calculated one from the Materials Project"}, "ground_state": {"method": "r²SCAN", "program": "dft", "energy_above_hull_meV_per_atom": 34, "magnetic_order": "none"}, "notes_on_the_results": {"notes": ["The plasma frequency is 1.11 eV in the ab plane and 2.88 along c, with a root mean square of 1.89. On their own k-mesh, these sums have 0.71 states per eV and atom at the Fermi level.", "The resistivity times λ is 72.9 × 10⁻¹⁶ Ω m² in the ab plane and 14.7 along c, with a harmonic mean of 31.5."]}, "run_times": {"this_property": ["r²SCAN single point with band energies, 12 runs (18 atoms, 150 k-points): from 10 s (bands at 28 k-points) to 82 s (bands at 1,008 k-points) on 16 vCPUs (AMD EPYC), summing to 7.5 min.", "BoltzTraP2, band interpolation and Boltzmann transport, 6 runs (18 atoms): from 2 s (7 bands, 28 irreducible k-points) to 39 s (8 bands, 2,016 irreducible k-points) on 4 vCPUs (AMD EPYC), summing to 58 s.", "Together these used 2.1 vCPU-hours."]}}